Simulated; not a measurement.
{"formula": "Cu8Ga2Al", "space_group": "C2/m", "property": "Bader charges", "method": {"name": "r²SCAN, with Bader's analysis of the density", "program": "our DFT code", "known_error": "In our tests on over 100 crystals, our DFT code's and VASP's mean charges of an element differed by 0.01 e in the median, and by about 0.3 e at most, in perchlorates, where our DFT code's match a calculation with all the electrons."}, "notes": ["Sites are numbered by element in the order of the structure's list, and are given only where an element's atoms differ by 0.05 e or more.", "A Bader charge is not an oxidation state: in a salt it's usually smaller, and in an alloy it also counts how the atoms share the space.", "Our own script averages the atoms' charges, and gives any maximum of the density on a bond between two like atoms of a non-metal or metalloid to those atoms.", "Electrons between the atoms, as in an electride, count as an atom's unless the density has a maximum there."], "values": {"mean_charges_e": {"Cu": -0.25, "Ga": 0.19, "Al": 1.63}, "charges_of_unlike_sites_e": {"Cu1": -0.18, "Cu2": -0.23, "Cu3": -0.31, "Cu4": -0.28}, "mean_basin_volumes_Å3": {"Cu": 12.7, "Ga": 13.1, "Al": 7.2}}, "structure": {"cell": {"a": 13.234, "b": 3.646, "c": 5.783, "beta": 105.45}, "sites": [["Cu", "4i", 0.0902, 0, 0.4539], ["Cu", "4i", 0.1794, 0, 0.9161], ["Cu", "4i", 0.3628, 0, 0.8117], ["Cu", "4i", 0.4561, 0, 0.2722], ["Ga", "4i", 0.2779, 0, 0.3495], ["Al", "2a", 0, 0, 0]], "relaxed_in": "r²SCAN", "starting_structure": "a calculated one from the Alexandria database"}, "ground_state": {"method": "r²SCAN", "program": "our DFT code", "energy_above_hull_meV_per_atom": 21, "magnetic_order": "none"}, "run_times": {"this_property": ["Our DFT code, r²SCAN single point with Bader charges (11 atoms, 768 k-points): 37 s on 16 vCPUs (AMD EPYC)."]}}